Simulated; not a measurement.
{"formula": "Ba6SbB3S12", "space_group": "P2_1/c", "property": "relaxed structure and ground state", "method": {"name": "SCAN", "program": "VASP 6.6.1", "in_general": "The crystal is relaxed with density functional theory in VASP, a plane-wave PAW code, using SCAN, a meta-GGA functional, with spin. DFT starts from a learned potential's guess (PET-MAD or PET-OMat) where that lies near the starting structure, and from the starting structure too where the guess goes far. A few collinear magnetic orders are tried wherever a moment survives, and the relaxation keeps the starting symmetry unless such an order lowers it. All this is at 0 K, for perfectly ordered crystals, without zero-point energy, spin–orbit coupling, a Hubbard U or long-range dispersion forces. VASP gives the energies, forces and stresses, and our own optimiser moves the atoms and the cell, with the stress corrected for the finite cutoff."}, "values": {"volume_Å3_per_atom": 25.89, "density_g_per_cm3": 3.97, "formation_energy_eV_per_atom": -1.647, "band_gap_eV": 2.85, "least_direct_gap_eV": 2.85, "magnetic_order": "none"}, "structure": {"cell": {"a": 12.951, "b": 21.226, "c": 8.469, "beta": 101.84}, "sites": [["Ba", "4e", 0.011, 0.1586, 0.3695], ["Ba", "4e", 0.1099, 0.6314, 0.6613], ["Ba", "4e", 0.2639, 0.0818, 0.0564], ["Ba", "4e", 0.2681, 0.0118, 0.5499], ["Ba", "4e", 0.3688, 0.6377, 0.4077], ["Ba", "4e", 0.4876, 0.6668, 0.9722], ["Sb", "4e", 0.2581, 0.2458, 0.2331], ["B", "4e", 0.0568, 0.0057, 0.7683], ["B", "4e", 0.2382, 0.7203, 0.0294], ["B", "4e", 0.4715, 0.5311, 0.7351], ["S", "4e", 0.0778, 0.0187, 0.2391], ["S", "4e", 0.0916, 0.084, 0.7072], ["S", "4e", 0.1092, 0.2038, 0.0335], ["S", "4e", 0.1369, 0.7374, 0.3946], ["S", "4e", 0.1647, 0.5478, 0.3474], ["S", "4e", 0.2303, 0.6352, 0.0345], ["S", "4e", 0.2617, 0.1517, 0.4108], ["S", "4e", 0.3371, 0.5562, 0.7312], ["S", "4e", 0.3479, 0.7408, 0.6606], ["S", "4e", 0.4063, 0.2061, 0.1214], ["S", "4e", 0.434, 0.4121, 0.3106], ["S", "4e", 0.4933, 0.5494, 0.207]], "relaxed_in": "SCAN", "starting_structure": "a measured one from the Crystallography Open Database", "before_relaxation": {"space_group": "P2_1/c", "cell": {"a": 12.925, "b": 21.139, "c": 8.419, "beta": 101.74}, "sites": [["Ba", "4e", 0.0126, 0.159, 0.3737], ["Ba", "4e", 0.1091, 0.6313, 0.6559], ["Ba", "4e", 0.2638, 0.0829, 0.0563], ["Ba", "4e", 0.2687, 0.0124, 0.5466], ["Ba", "4e", 0.3694, 0.6373, 0.403], ["Ba", "4e", 0.4865, 0.667, 0.9672], ["Sb", "4e", 0.2602, 0.2471, 0.2368], ["B", "4e", 0.0562, 0.0051, 0.7679], ["B", "4e", 0.2359, 0.7206, 0.0245], ["B", "4e", 0.4715, 0.5309, 0.734], ["S", "4e", 0.0785, 0.0196, 0.2357], ["S", "4e", 0.0914, 0.0843, 0.7092], ["S", "4e", 0.1116, 0.2049, 0.0375], ["S", "4e", 0.1332, 0.7378, 0.3924], ["S", "4e", 0.1647, 0.5492, 0.3426], ["S", "4e", 0.2311, 0.6351, 0.0287], ["S", "4e", 0.2633, 0.1532, 0.4149], ["S", "4e", 0.3364, 0.5559, 0.7263], ["S", "4e", 0.3461, 0.7396, 0.6566], ["S", "4e", 0.4083, 0.2063, 0.1268], ["S", "4e", 0.4335, 0.4127, 0.3144], ["S", "4e", 0.4939, 0.5497, 0.2012]]}}, "measured": ["The calculation began from the structure of COD 4342932 (Li et al., Inorganic Chemistry, 2015, doi:10.1021/acs.inorgchem.5b00189)."], "notes_on_the_results": {"notes": ["Relaxed Ba₆SbB₃S₁₂: space group P2_1/c, 88 atoms in the primitive cell, 25.89 Å³ per atom, 3.97 g/cm³", "Neighbours: Ba1 has 9 S at 3.12 to 3.76 Å. Ba2 has 9 S (8 at 3.20 to 3.39 and 1 at 3.86 Å) [1 more S at 4.44 Å]. Ba3 and Ba6 have 9 S at 3.18 to 3.54 Å. Ba4 has 8 S at 3.16 to 3.34 Å. Ba5 has 9 S at 3.11 to 3.66 Å. Sb has 3 S (2 at 2.46 and 1 at 2.49 Å) [SbS₃ trigonal pyramid]. B1, B2 and B3 have 3 S at 1.79 to 1.83 Å. S1, S2, S11 and S12 have 1 B at 1.81 to 1.83 Å and 4 Ba at 3.18 to 3.43 Å. S3, S7 and S10 have 1 Sb at 2.46 to 2.49 Å and 4 Ba at 3.19 to 3.53 Å. S4, S5, S6 and S8 have 1 B at 1.79 to 1.82 Å and 5 Ba at 3.12 to 3.76 Å. S9 has 1 B at 1.81 Å and 5 Ba (4 at 3.11 to 3.30 and 1 at 3.86 Å). The shortest Ba–B distance is 3.49 Å and Ba–Sb 3.80 Å.", "Formation energy: −1.647 eV per atom, from bcc Ba (space group Im-3m), rhombohedral Sb (space group R-3m), α-rhombohedral B (space group R-3m) and orthorhombic S₈ (space group Fddd).", "Magnetism: no moments survive from a start with parallel spins.", "Band gap (SCAN): 2.85 eV, direct, at a point near k = (0.16, 0, −0.15). The valence bands are as high at a point near k = (0.22, 0, −0.33), to within 0.01 eV. Here k is in the reciprocal axes of the conventional cell."]}, "run_times": {"this_calculation": ["The learned potential PET-MAD, first guess at the structure, which DFT may not use (88 atoms): 20 s on 4 vCPUs (AMD EPYC).", "VASP, SCAN single point, 2 runs (88 atoms): 54 min (4 k-points, spin-polarised, light settings) and 2.1 h (12 k-points) on 16 vCPUs (AMD EPYC).", "The learned potential PET-OMat, finite-difference Hessian to precondition DFT's relaxation (88 atoms): 60 s on 4 vCPUs (AMD EPYC).", "VASP, SCAN relaxation (88 atoms, 4 k-points, 19 steps): 4.2 h on 32 vCPUs (AMD EPYC).", "VASP, SCAN single point with band energies (88 atoms, 6 k-points, bands at 93 k-points): 9.2 h on 32 vCPUs (AMD EPYC).", "Together these used 479 vCPU-hours."]}}